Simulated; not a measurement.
{"formula": "CuSc2B4O10", "space_group": "P2_1/c", "property": "phonon spectrum", "method": {"name": "harmonic phonons by finite displacements in r²SCAN", "program": "The DFT code for the forces and phonopy 4.13 for the interpolation, with our own scripts for the force constants and sums", "known_error": "In our tests of r²SCAN on magnetic insulators, mostly with a U, the highest optical frequency at Γ, without any longitudinal shift, was typically 1% from the measured one and at worst 35% (17 crystals), and the entropy, which lacks the spins' part, up to 22% too low (4)."}, "notes": ["The force constants are from frozen waves at 8 distinct wavevectors, on a superlattice that is at least 8 Å across.", "The LO–TO splitting is from Born charges and ε∞ found by perturbation theory with PBEsol+U, on the crystal as relaxed in PBEsol+U, with a U of 7 eV on Cu, so the longitudinal modes and the highest frequency are less sure than the rest.", "The optical frequencies at Γ are without the shift of the longitudinal modes.", "On a superlattice under 10 Å across the displacements may be off by 5% or more, since it has few of the long waves on which they rest.", "The sums over the modes are given whether or not the crystal survives to each temperature, and leave out anharmonicity, thermal expansion and the spins' part.", "An instability between the calculated wavevectors could be missed, as could a weak one to a uniform strain.", "The Debye temperature is that of a Debye spectrum with the same mean frequency, and can lie far from the usual one, which rests on the sound waves.", "The dispersion's lines are in the reciprocal axes of the conventional cell, and run from Γ up to the wave that doubles the primitive cell. A point with * is interpolated, which is least sure for the lowest branches, and can make a real mode imaginary. At ζ = 0 the longitudinal modes have their shift for that direction. On a superlattice under 10 Å across, a low mode with * can be off by half or more, as one was in our test of HfVGe. Only the lowest and the highest modes are listed, and … stands for the rest.", "Wavevectors q are in the reciprocal axes of the conventional cell.", "The remaining notes are on the crystal's structure and ground state.", "r²SCAN can choose the wrong magnetic order, or give one to a crystal that really has none."], "caution": "The crystal's structure or ground state is in some doubt; see the notes after the results.", "structure": {"cell": {"a": 4.453, "b": 7.018, "c": 9.124, "beta": 90.74}, "sites": [["Cu", "2a", 0, 0, 0], ["Sc", "4e", 0.0052, 0.0937, 0.6604], ["B", "4e", 0.4637, 0.2263, 0.4249], ["B", "4e", 0.47, 0.5962, 0.3307], ["O", "4e", 0.208, 0.0895, 0.1719], ["O", "4e", 0.2209, 0.105, 0.4642], ["O", "4e", 0.3206, 0.0933, 0.8611], ["O", "4e", 0.3348, 0.6542, 0.1895], ["O", "4e", 0.3542, 0.7282, 0.4427]], "relaxed_in": "r²SCAN", "starting_structure": "a calculated one from the Open Quantum Materials Database"}, "values": {"has_imaginary_modes": false, "highest_frequency_cm-1": 1291, "optical_frequencies_at_gamma_cm-1": [122, 128, 139, 158, 174, 183, 190, 197, 202, 215, 215, 217, 229, 236, 245, 262, 266, 269, 283, 286, 294, 303, 307, 318, 319, 340, 341, 343, 346, 351, 358, 366, 374, 408, 408, 413, 417, 425, 430, 430, 464, 473, 483, 494, 501, 508, 509, 521, 532, 556, 581, 587, 591, 597, 607, 628, 630, 637, 654, 662, 675, 677, 687, 696, 713, 737, 743, 765, 769, 775, 783, 784, 793, 796, 819, 838, 840, 885, 886, 889, 897, 912, 958, 970, 970, 990, 1018, 1020, 1029, 1032, 1034, 1050, 1058, 1065, 1067, 1080, 1095, 1106, 1114], "highest_longitudinal_frequency_at_gamma_cm-1": 1274, "frequencies_at_zone_boundary_cm-1": {"q = (0, 0, 1/2)": [93, 93, 97, 97, 144, 144, 154, 154, 172, 172, 199, 199, 214, 214, 224, 224, 236, 236, 270, 270, 275, 275, 290, 290, 307, 307, 317, 317, 337, 337, 348, 348, 379, 379, 388, 388, 400, 400, 413, 413, 430, 430, 447, 447, 456, 456, 497, 497, 523, 523, 529, 529, 560, 560, 598, 598, 618, 618, 630, 630, 637, 637, 654, 654, 694, 694, 719, 719, 737, 737, 761, 761, 778, 778, 790, 790, 804, 804, 846, 846, 908, 908, 919, 919, 943, 943, 959, 959, 1009, 1009, 1031, 1031, 1056, 1056, 1065, 1065, 1068, 1068, 1090, 1090, 1109, 1109], "q = (0, 1/2, 0)": [98, 98, 114, 114, 136, 136, 173, 173, 183, 183, 196, 196, 205, 205, 213, 213, 257, 257, 263, 263, 281, 281, 289, 289, 311, 311, 318, 318, 332, 332, 348, 348, 366, 366, 381, 381, 401, 401, 409, 409, 442, 442, 453, 453, 476, 476, 486, 486, 512, 512, 546, 546, 557, 557, 574, 574, 605, 605, 624, 624, 652, 652, 663, 663, 686, 686, 716, 716, 736, 736, 763, 763, 780, 780, 796, 796, 843, 843, 857, 857, 883, 883, 889, 889, 949, 949, 993, 993, 1011, 1011, 1020, 1020, 1036, 1036, 1063, 1063, 1080, 1080, 1095, 1095, 1100, 1100], "q = (0, 1/2, 1/2)": [114, 114, 119, 119, 145, 145, 170, 170, 171, 171, 178, 178, 200, 200, 228, 228, 249, 249, 262, 262, 287, 287, 303, 303, 314, 314, 318, 318, 340, 340, 345, 345, 349, 349, 388, 388, 394, 394, 410, 410, 439, 439, 453, 453, 478, 478, 486, 486, 498, 498, 540, 540, 568, 568, 594, 594, 597, 597, 636, 636, 642, 642, 655, 655, 673, 673, 725, 725, 747, 747, 764, 764, 776, 776, 784, 784, 832, 832, 853, 853, 896, 896, 922, 922, 942, 942, 961, 961, 1004, 1004, 1037, 1037, 1046, 1046, 1059, 1059, 1074, 1074, 1098, 1098, 1099, 1099], "q = (1/2, 1/2, 0)": [114, 114, 154, 154, 171, 171, 197, 197, 206, 206, 211, 211, 219, 219, 233, 233, 239, 239, 258, 258, 268, 268, 284, 284, 295, 295, 311, 311, 318, 318, 325, 325, 339, 339, 367, 367, 398, 398, 407, 407, 444, 444, 455, 455, 474, 474, 492, 492, 521, 521, 535, 535, 570, 570, 572, 572, 595, 595, 623, 623, 654, 654, 677, 677, 699, 699, 707, 707, 720, 720, 758, 758, 770, 770, 775, 775, 799, 799, 844, 844, 885, 885, 900, 900, 937, 937, 987, 987, 990, 990, 1014, 1014, 1020, 1020, 1033, 1033, 1105, 1105, 1117, 1117, 1217, 1217], "q = (1/2, 0, 0)": [118, 119, 143, 160, 163, 167, 187, 190, 198, 200, 202, 213, 215, 220, 225, 232, 233, 242, 248, 257, 271, 271, 278, 284, 286, 299, 300, 301, 315, 329, 345, 348, 351, 363, 372, 381, 387, 392, 416, 417, 418, 440, 456, 478, 478, 484, 487, 489, 499, 514, 526, 539, 558, 578, 585, 587, 589, 594, 633, 644, 650, 655, 670, 679, 690, 691, 694, 700, 723, 732, 752, 762, 768, 769, 770, 771, 798, 808, 835, 846, 884, 885, 892, 915, 925, 956, 977, 982, 984, 989, 1009, 1014, 1020, 1022, 1029, 1055, 1082, 1115, 1124, 1128, 1139, 1291], "q = (1/2, 0, 1/2)": [124, 124, 153, 153, 179, 179, 195, 195, 200, 200, 207, 207, 216, 216, 224, 224, 236, 236, 255, 255, 271, 271, 285, 285, 294, 294, 311, 311, 321, 321, 337, 337, 350, 350, 374, 374, 386, 386, 416, 416, 425, 425, 459, 459, 476, 476, 495, 495, 510, 510, 539, 539, 561, 561, 599, 599, 603, 603, 624, 624, 641, 641, 666, 666, 685, 685, 706, 706, 732, 732, 752, 752, 771, 771, 779, 779, 794, 794, 849, 849, 906, 906, 927, 927, 934, 934, 946, 946, 970, 970, 1016, 1016, 1023, 1023, 1059, 1059, 1074, 1074, 1126, 1126, 1229, 1229], "q = (1/2, 1/2, 1/2)": [124, 124, 152, 152, 181, 181, 190, 190, 201, 201, 209, 209, 225, 225, 232, 232, 242, 242, 253, 253, 275, 275, 283, 283, 292, 292, 308, 308, 332, 332, 333, 333, 347, 347, 359, 359, 392, 392, 402, 402, 420, 420, 469, 469, 471, 471, 493, 493, 509, 509, 552, 552, 562, 562, 590, 590, 597, 597, 632, 632, 634, 634, 664, 664, 672, 672, 733, 733, 740, 740, 751, 751, 764, 764, 775, 775, 792, 792, 853, 853, 904, 904, 924, 924, 930, 930, 962, 962, 967, 967, 1013, 1013, 1022, 1022, 1059, 1059, 1072, 1072, 1173, 1173, 1183, 1183]}, "dispersion_cm-1": {"(ζ, 0, 0)": {"ζ = 0": [0, 0, 0, 122, 128, 139, 158, 174, 183, 192, 197, 202, 215, 217, 219, 229, 236, "…", 1067, 1080, 1095, 1106, 1274], "ζ = 1/4*": [85, 91, 128, 129, 149, 157, 174, 180, 183, 195, 197, 205, 206, 227, 230, "…", 1096, 1101, 1107, 1126, 1282], "ζ = 1/2": [118, 119, 143, 160, 163, 167, 187, 190, 198, 200, 203, 213, 215, 220, 225, "…", 1115, 1124, 1128, 1139, 1291]}, "(0, ζ, 0)": {"ζ = 0": [0, 0, 0, 125, 128, 151, 158, 174, 183, 191, 197, 202, 215, 216, 217, 229, 240, "…", 1074, 1080, 1096, 1106, 1114], "ζ = 1/4*": [55, 67, 99, 120, 124, 145, 162, 172, 179, 189, 198, 201, 203, 204, 220, "…", 1081, 1086, 1093, 1103, 1110], "ζ = 1/2": [98, 98, 114, 114, 136, 136, 173, 173, 183, 183, 196, 196, 205, 205, 213, 213, 257, 257, 263, 263, 281, 281, 289, 289, 311, 311, 318, 318, 332, 332, "…", 1036, 1036, 1063, 1063, 1080, 1080, 1095, 1095, 1100, 1100]}, "(0, 0, ζ)": {"ζ = 0": [0, 0, 0, 122, 129, 139, 158, 174, 183, 197, 197, 202, 215, 215, 217, 229, 236, 245, "…", 1067, 1080, 1095, 1106, 1115], "ζ = 1/4*": [48, 52, 91, 122, 126, 141, 150, 159, 175, 194, 198, 201, 211, 217, 223, "…", 1075, 1083, 1092, 1108, 1112], "ζ = 1/2": [93, 93, 97, 97, 144, 144, 154, 154, 172, 172, 199, 199, 214, 214, 224, 224, 236, 236, 270, 270, 275, 275, 290, 290, 307, 307, 317, 317, 337, 337, "…", 1056, 1056, 1065, 1065, 1068, 1068, 1090, 1090, 1109, 1109]}}, "density_of_states": {"bin_width_cm-1": 100, "percent_of_modes": [1, 10, 14, 13, 10, 8, 10, 10, 5, 7, 9, 3, 1]}, "mean_frequency_cm-1": 572, "mean_frequency_by_element_cm-1": {"Cu": 222, "Sc": 266, "B": 836, "O": 563}, "debye_temperature_of_the_mean_frequency_K": 1097, "widest_gap_cm-1": 0, "zero_point_energy_meV_per_atom": 106.4, "vibrational_free_energy_meV_per_atom": {"50 K": 106, "100 K": 106, "200 K": 102, "298 K": 93, "600 K": 38, "1000 K": -85}, "vibrational_entropy_J_per_K_mol_atoms": {"50 K": 0.3, "100 K": 1.8, "200 K": 6.3, "298 K": 11.1, "600 K": 23.6, "1000 K": 34.9}, "isochoric_heat_capacity_J_per_K_mol_atoms": {"50 K": 0.9, "100 K": 3.9, "200 K": 9.8, "298 K": 14.3, "600 K": 20.8, "1000 K": 23.3}, "isochoric_specific_heat_at_298_K_J_per_g_K": 0.679, "mean_on_site_force_constant_N_per_m": {"Cu": 241, "Sc": 228, "B": 490, "O": 359}, "rms_displacement_along_one_axis_at_298_K_Å": {"Cu": 0.066, "Sc": 0.063, "B": 0.059, "O": 0.065}, "rms_displacement_along_one_axis_at_0_K_Å": {"Cu": 0.039, "Sc": 0.041, "B": 0.048, "O": 0.049}, "rms_displacement_by_axis_at_298_K_Å": {"Cu": {"a": 0.057, "b": 0.083, "c": 0.055}, "Sc": {"a": 0.067, "b": 0.064, "c": 0.059}, "B": {"a": 0.058, "b": 0.062, "c": 0.057}, "O": {"a": 0.062, "b": 0.07, "c": 0.063}}}, "ground_state": {"method": "r²SCAN", "program": "dft", "energy_above_hull_meV_per_atom": 11, "magnetic_order": "antiferromagnetic", "kind_of_order_is_decided_in_this_method": false}, "notes_on_the_results": {"notes": ["The zone's boundary is listed only where a wave doubles the cell. The softest mode there has 34% of its kinetic energy on Cu, 31% on Sc and 29% on O, and moves the atoms mostly along b. Cu moves furthest.", "The spectrum has no gap wider than 6 cm⁻¹.", "The forces are those of its calculated antiferromagnetic order at 0 K.", "The remaining notes are on the crystal's structure and ground state.", "The magnetic order is undecided, since the lowest states are too close to rank with confidence.", "The gap depends on the order: in r²SCAN and on the same k-points, another state, with a net moment of 1.0 μB per formula unit, has a gap that is 0.08 eV narrower.", "Without a U, the gap in r²SCAN of a compound with moments on an open d shell can be several times too narrow."]}, "run_times": {"this_property": ["r²SCAN single point, 241 runs (spin-polarised): from 23 s (34 atoms, 96 k-points) to 2.0 min (68 atoms, 48 k-points) on 16 vCPUs (AMD EPYC), summing to 5.0 h.", "PBEsol+U single point, 3 runs (34 atoms, spin-polarised): from 11 s (36 k-points) to 28 s (144 k-points) on 16 vCPUs (AMD EPYC), summing to 52 s.", "PBEsol+U search for the lowest filling of the orbitals (34 atoms, 8 k-points, spin-polarised, light settings): 31 s on 4 vCPUs (AMD EPYC).", "PBEsol+U relaxation (34 atoms, 36 k-points, spin-polarised, 6 steps): 19 s on 16 vCPUs (AMD EPYC).", "PBEsol+U single point with band energies, 2 runs (34 atoms, 144 k-points, spin-polarised): 40 s (bands at 43 k-points) and 51 s (bands at 148 k-points) on 16 vCPUs (AMD EPYC).", "PBEsol+U DFPT permittivity and Born charges with their ground state (34 atoms, 48 k-points, further k-points of its own for the field's response, spin-polarised): 73 s on 16 vCPUs (AMD EPYC).", "phonopy, phonon spectrum and thermal properties from given force constants (34 atoms): 13 s on 4 vCPUs (AMD EPYC).", "phonopy, phonon density of states from given force constants (34 atoms): 6 s on 4 vCPUs (AMD EPYC).", "phonopy, phonon dispersion from given force constants (34 atoms): 2 s on 4 vCPUs (AMD EPYC).", "Together these used 81 vCPU-hours."]}}